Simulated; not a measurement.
{"formula": "Cs2TeOF4", "space_group": "Cmcm", "property": "electronic permittivity and Born charges", "method": {"name": "HSE06 perturbation theory, with the ions held, on the structure from r²SCAN", "program": "dft", "known_error": "In our tests of HSE06 on 19 crystals without moments, the electronic permittivity was typically 2% from the measured one, and at worst 35% too low."}, "notes": ["The indices and the reflectance, at normal incidence, hold well below the gap and above the vibrations, and the polarisability is by Clausius and Mossotti's relation. A single permittivity is a mean over directions, and the single index and the reflectance follow from the mean electronic permittivity. The principal indices are listed lowest first, and the birefringence is their spread.", "Tensors have x along a and y in the plane of a and b, and a Born tensor is that of the atom at its site's listed position, with a row for each direction of the field. An element's sites are numbered in the structure's order.", "The structure's stability wasn't tested in HSE06.", "The values leave out spin–orbit coupling.", "The remaining notes are on the crystal's structure and ground state.", "The gap of a halide in r²SCAN is typically 25 to 35% too narrow, by our tests."], "structure": {"cell": {"a": 6.692, "b": 14.465, "c": 7.241}, "sites": [["Cs", "4c", 0, 0.0597, 0.25], ["Cs", "4c", 0, 0.741, 0.25], ["Te", "4c", 0, 0.3927, 0.25], ["O", "4c", 0, 0.2684, 0.25], ["F", "16h", 0.2242, 0.3901, 0.0507]], "relaxed_in": "r²SCAN", "starting_structure": "a measured one from the Crystallography Open Database"}, "values": {"electronic_permittivity": 2.39, "refractive_index": 1.55, "principal_refractive_indices": [1.521, 1.551, 1.565], "birefringence": 0.044, "reflectance_below_the_gap": 0.046, "electronic_polarisability_Å3_per_formula_unit": 13.2, "electronic_permittivity_tensor": [[2.45, 0, 0], [0, 2.31, 0], [0, 0, 2.41]], "born_charges_e": [{"site": "Cs1", "mean": 1.45, "tensor": [[1.43, 0, 0], [0, 1.46, 0], [0, 0, 1.46]]}, {"site": "Cs2", "mean": 1.31, "tensor": [[1.41, 0, 0], [0, 1.16, 0], [0, 0, 1.34]]}, {"site": "Te", "mean": 3.65, "tensor": [[4.46, 0, 0], [0, 2.3, 0], [0, 0, 4.19]]}, {"site": "O", "mean": -1.33, "tensor": [[-1.13, 0, 0], [0, -1.83, 0], [0, 0, -1.02]]}, {"site": "F", "mean": -1.27, "tensor": [[-1.54, 0.06, 0.82], [-0.11, -0.77, 0.07], [0.82, -0.06, -1.49]]}]}, "ground_state": {"method": "r²SCAN", "program": "dft", "energy_above_hull_meV_per_atom": 0, "magnetic_order": "none"}, "run_times": {"this_property": ["HSE06 single point (16 atoms, 6 k-points): 10 s on 16 vCPUs (AMD EPYC).", "HSE06 DFPT permittivity and Born charges with their ground state (16 atoms, 6 k-points, further k-points of its own for the field's response): 38 s on 16 vCPUs (AMD EPYC).", "Together these used 13 vCPU-minutes."]}}